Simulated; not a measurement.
{"formula": "SrAg2Sb2", "space_group": "P4/nmm", "property": "orbital make-up of the electronic states", "method": {"name": "r²SCAN+rVV10, with Löwdin's projections of the states", "program": "our DFT code", "known_error": "In our tests on 61 crystals, our DFT code and VASP agreed within 0.05 eV on a centre and 1 point on a share nine times in ten, but another choice of orbitals often changes a share by 10 to 60% of itself, and typically moves a centre by 0.1 eV, or by 0.3 for an early metal's d and 0.7 for a metal's p."}, "notes": ["Our DFT code projects the states on free atoms' orbitals, made orthogonal by Löwdin's method, and our own script averages over energy, so counts and shares are approximate.", "A shell's centre is the mean energy of the middle 80% of its filled states, over all its element's atoms, and its marks are the means around their 10% and 90% points. Its count includes its share of the bonds, so a formally empty shell has one too.", "Energies are from the Fermi level, and states are counted down to −12 eV, or −17 for Sb 5s and Sb 5p. A shell may have gaps between its marks, so its centre is a mean and needn't be a level. Weight in a distant band can pull a mark far out, and the centre too.", "Densities of states are of both spins, and are converged to about 5%, except beside narrow peaks and in dips. Those at the Fermi level are averaged over about 0.1 eV, so beside a steep edge they take in its tail.", "The rest of the states lies in shells that aren't named, such as most elements' outer s, or in no orbital, as between the atoms. Most metals' empty p shells aren't projected on, so their neighbours' counts and shares take in part of that weight.", "The empty d shell of Sr is projected on for the shares, and not for the counts.", "The d shell of Sr is wide enough to take in part of the neighbours' states, so its weight at the Fermi level can be too high.", "These states are calculated without spin–orbit coupling, which would split Sb 5p."], "values": {"filled_shells": {"Ag 4d": {"electrons_per_atom": 9.8, "centre_eV": -5.11, "lower_mark_eV": -5.9, "upper_mark_eV": -3.8}, "Sb 5s": {"electrons_per_atom": 1.8, "centre_eV": -9.46, "lower_mark_eV": -11.1, "upper_mark_eV": -3.7}, "Sb 5p": {"electrons_per_atom": 4.1, "centre_eV": -2.92, "lower_mark_eV": -5.9, "upper_mark_eV": -0.7}}, "states_at_the_fermi_level_per_eV_per_atom": 0.25, "mean_states_per_eV_per_atom_in_ranges_from_the_fermi_level": {"−1.5 to 0 eV": 0.41, "−0.3 to 0 eV": 0.28, "0 to 0.3 eV": 0.22, "0 to 1.5 eV": 0.15}, "shares_at_the_fermi_level_percent": {"Sb 5p": 67, "Sr 4d": 12, "Ag 4d": 11, "Sb 5s": 5, "the rest": 6}, "states_at_the_fermi_level_per_eV_per_atom_of_its_element": {"Sr 4d": 0.15, "Ag 4d": 0.07, "Sb 5s": 0.032, "Sb 5p": 0.42}}, "structure": {"origin_choice": 2, "cell": {"a": 4.648, "c": 11.905}, "sites": [["Sr", "2c", 0.25, 0.25, 0.2374], ["Ag", "2a", 0.75, 0.25, 0], ["Ag", "2c", 0.25, 0.25, 0.6398], ["Sb", "2b", 0.75, 0.25, 0.5], ["Sb", "2c", 0.25, 0.25, 0.8639]], "relaxed_in": "r²SCAN+rVV10", "starting_structure": "a calculated one from the Alexandria database"}, "ground_state": {"method": "r²SCAN+rVV10", "program": "our DFT code", "energy_above_hull_meV_per_atom": 33, "magnetic_order": "none"}, "notes_on_the_results": {"notes": ["Within 1.5 eV of the Fermi level the density of states, per eV and atom and averaged over about 0.1 eV, is highest (0.61) at the lower end of that range. Within 1.5 eV of the Fermi level it is lowest (0.091) at +0.85 eV."]}, "run_times": {"this_property": ["Our DFT code, r²SCAN+rVV10 single point with density of states, 2 runs (10 atoms, 192 k-points, 1,176-point k-mesh for the density of states): 20 to 25 s each on 16 vCPUs (AMD EPYC).", "Of these, the runs added for the analysis of the shells (methods run: r²SCAN+rVV10) used 6.7 vCPU-minutes.", "Of these, the runs added for the analysis of the Fermi level (methods run: r²SCAN+rVV10) used 5.3 vCPU-minutes.", "A calculation may also rest on runs that weren't added for it."]}}